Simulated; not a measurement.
{"formula": "Ta4V3Rh", "space_group": "P4/mmm", "property": "electric field gradients and quadrupole couplings", "method": {"name": "r²SCAN", "program": "dft", "known_error": "In our tests on 74 crystals, none a known magnet or with a U, 83 quadrupole couplings lay typically 10% from the measured ones, but small ones can be far off, and in four salts with nearly degenerate d orbitals Fe's Mössbauer splittings were mostly 1.6 to 3 times too large."}, "notes": ["The gradients are for atoms at rest. Vzz is the tensor's principal value of largest size. A coupling is the size of eQVzz/h, for the isotope's tabulated quadrupole moment Q (Stone, IAEA, INDC(NDS)-0833, 2021). A site's number counts its element's sites in the structure's order.", "Spin–orbit coupling is left out, which can move the gradients at and beside Ta. In our tests it moved some heavy elements' by next to nothing, and Bi's in Bi₂Se₃ by over half.", "The gradients are those of the magnetic state, whose order, uneven filling of the orbitals or slight distortion can give a site a gradient or an asymmetry that the structure's symmetry forbids. Where it makes a site's atoms differ, the largest is given. An NQR line leaves out the hyperfine field of that order, which would split it.", "The remaining notes are on the crystal's structure and ground state.", "r²SCAN can give a metal moments that are too large, or that the real one lacks, and can choose the wrong order."], "caution": "Some of these results are doubtful; see the notes after them.", "structure": {"cell": {"a": 4.449, "c": 6.321}, "sites": [["Ta", "4i", 0, 0.5, 0.2461], ["V", "1a", 0, 0, 0], ["V", "1b", 0, 0, 0.5], ["V", "1c", 0.5, 0.5, 0], ["Rh", "1d", 0.5, 0.5, 0.5]], "relaxed_in": "r²SCAN", "starting_structure": "a calculated one from the Alexandria database"}, "values": {"sites": {"Ta": {"Vzz_1e21_V_per_m2": 3.48, "asymmetry": 0.54, "isotope": "181Ta", "quadrupole_coupling_size_MHz": 267, "highest_NQR_line_MHz": 55.4}, "V1": {"Vzz_1e21_V_per_m2": 0.85, "asymmetry": 0.0, "Vzz_axis": "along c", "isotope": "51V", "quadrupole_coupling_size_MHz": 1.07, "highest_NQR_line_MHz": 0.23}, "V2": {"Vzz_1e21_V_per_m2": -3.59, "asymmetry": 0.0, "Vzz_axis": "along c", "isotope": "51V", "quadrupole_coupling_size_MHz": 4.51, "highest_NQR_line_MHz": 0.967}, "V3": {"Vzz_1e21_V_per_m2": 4.16, "asymmetry": 0.0, "Vzz_axis": "along c", "isotope": "51V", "quadrupole_coupling_size_MHz": 5.23, "highest_NQR_line_MHz": 1.12}, "Rh": {"Vzz_1e21_V_per_m2": 2.18, "asymmetry": 0.0}}}, "ground_state": {"method": "r²SCAN", "program": "dft", "energy_above_hull_meV_per_atom": 66, "magnetic_order": "antiferromagnetic"}, "notes_on_the_results": {"notes": ["By Löwdin's projections, V1's d orbitals hold 3.99 electrons, and dxy + dx²−y² − (dxz + dyz)/2 − dz² is +0.02, with z along the axis of Vzz; V2's d orbitals hold 4.03 electrons, and dxy + dx²−y² − (dxz + dyz)/2 − dz² is +0.06, with z along the axis of Vzz; V3's d orbitals hold 4.03 electrons, and dxy + dx²−y² − (dxz + dyz)/2 − dz² is −0.04, with z along the axis of Vzz. These counts move charge from anions to cations, so they compare only between sites with like neighbours, and to about 0.03 electron. A positive imbalance makes Vzz more positive, but uneven p orbitals, which aren't counted, often outweigh it.", "At Ta and Rh, a coarser mesh of k-points may change the gradient by up to a quarter, or by 0.04 × 10²¹ V/m² where it is small."]}, "run_times": {"this_property": ["r²SCAN single point with electric field gradients, 2 runs (16 atoms, spin-polarised): 30 s (384 k-points) and 41 s (768 k-points) on 16 vCPUs (AMD EPYC).", "r²SCAN single point (16 atoms, 384 k-points, spin-polarised): 36 s on 16 vCPUs (AMD EPYC).", "Together these used 29 vCPU-minutes."]}}